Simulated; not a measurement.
{"formula": "VIr2Pt", "space_group": "Ama2", "property": "optical response and colour of a metal", "method": {"name": "r²SCAN", "program": "dft", "known_error": "In our tests on 21 metals, its reflectance near 633 nm missed the measured one by 4 percentage points in the median, but by 19 to 28 in copper, TiN and AuAl₂, and in an earlier test by 38 in VN."}, "notes": ["The spectrum is that of independent particles, without local fields or spin–orbit coupling. The free electrons' damping isn't calculated, but taken as 0.1 eV. The transitions between bands are smeared by 0.1 eV, and their lifetimes, which would smooth peaks and dips, are left out.", "A reflectance is a flat surface's at normal incidence, and the colour is that of its mirror reflection in daylight. They and ε are means over polarisations. The film is free-standing and has that mean ε, and the sunlight is AM1.5G. The sphere is far smaller than the wavelength, and a value for a range is a mean over photon energy.", "The lowest plasmon is taken as the first energy at which ε₁ rises through zero with an ε₂ under 2, or under 5 if that zero is sharp."], "structure": {"cell": {"a": 4.359, "b": 9.467, "c": 5.437}, "sites": [["V", "4b", 0.25, 0.1692, 0], ["Ir", "4b", 0.25, 0.1683, 0.4928], ["Ir", "4b", 0.25, 0.4174, 0.7461], ["Pt", "4b", 0.25, 0.4151, 0.2503]], "relaxed_in": "r²SCAN", "starting_structure": "a calculated one from the Open Quantum Materials Database"}, "values": {"unscreened_plasma_energy_of_free_electrons_eV": 3.95, "least_unscreened_plasma_energy_over_polarisations_eV": 3.61, "polarisation_of_plasmon_and_onset": "along c", "lowest_plasmon_eV": null, "interband_onset_eV": null, "reflectance_percent": {"450 nm": 70, "550 nm": 67, "633 nm": 64, "650 nm": 64}, "permittivity_at_633_nm": {"ε1": 15, "ε2": 52}, "interband_ε2": {"0.5 eV": 81, "0.75 eV": 69, "1 eV": 48, "1.25 eV": 41, "1.5 eV": 43, "2 eV": 52, "3 eV": 30, "5 eV": 8.9}, "colour_CIELAB": {"L*": 85, "a*": -1, "b*": -3, "C*": 3}, "sunlight_absorbed_by_an_opaque_piece_percent": 35, "daylight_through_a_10_nm_film_percent": 7, "width_of_hyperbolic_range_eV": 0.0, "absorption_of_a_small_sphere_in_water_um2_per_um3": {"400 to 700 nm": 5.8, "700 to 1350 nm": 2.7}, "mean_interband_ε2_from_800_to_2500_nm": 54}, "ground_state": {"method": "r²SCAN", "program": "dft", "energy_above_hull_meV_per_atom": 44, "magnetic_order": "none"}, "notes_on_the_results": {"notes": ["The free electrons' plasma energy is 3.95 eV (3.6 along a, 4.0 along b and 4.2 along c). The plasmon is given for light polarised along c, where the crystal conducts best. That polarisation's ε₁ first rises through zero at 0.49 eV, but with an ε₂ of 82 that is too damped to count as a plasmon. That polarisation has no plasmon up to 24 eV.", "Up to 8 eV, the mean ε₂ of the transitions between bands has a local peak of 51 at 2.1 eV. For light polarised along c, the ε₂ of the transitions between bands is already over 1 at 0.3 eV, the lowest energy that is looked at, so no onset is given.", "At 633 nm, depending on the polarisation, it reflects 68% along a, 63% along b and 62% along c, a contrast of 7 points by the unrounded values.", "The absorption of a small sphere of it in water has no strong, clear peak between 0.5 and 5 eV, but rises to 47 μm² per μm³ by 5 eV. The sphere's plasmon needs ε₁ near −3.5 and a small ε₂.", "From 2.13 eV to 2.51 eV, ε₁ is negative for one polarisation and positive for another, and that is the widest of several such stretches. But to count as hyperbolic it has to be larger in size than ε₂ in both, and no such range is 0.05 eV wide. Within that stretch it comes nearest at 2.30 eV, where ε is −9.2 + 56i along a, 6.0 + 47i along b and 8.6 + 50i along c."]}, "run_times": {"this_property": ["r²SCAN single point with independent-particle optics (8 atoms, 576 k-points, 288-point k-mesh for the optics, 143 bands, k·p interpolation between the k-points): 2.3 min on 4 vCPUs (AMD EPYC)."]}}